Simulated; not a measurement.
{"formula": "Hg2SnSe4", "space_group": "I-4", "property": "large polarons", "method": {"name": "r²SCAN+rVV10, by Fröhlich's model and Feynman's solution of it, from the band masses, the Born charges and the vibrations at Γ, with the response to a field in r²SCAN", "program": "dft", "known_error": "In our tests on six simple semiconductors and halides, the electrons' coupling lay within 20% of the value that follows from measurements in five (listed by Devreese, arXiv:cond-mat/0004497) and was half of it in CuCl (whose measured phonon we took from memory), and holes, edges of d or f bands and compounds of Pb, Bi or Po weren't tested."}, "notes": ["Spin–orbit coupling is left out. Where an edge is made of the levels of Hg or Sn or Se, other than s levels, it can change that carrier's mass severalfold, and the other values change with the mass.", "Masses are in electron masses, at the polar phonons' energy from each band edge, and α is the Fröhlich coupling. The model leaves out short-range forces, which can trap a carrier whatever its α.", "The remaining notes are on the crystal's structure and ground state.", "Without spin–orbit coupling, a narrow gap in r²SCAN+rVV10 of a compound of Sb, Te, Hg or Tl can be too wide as well as too narrow.", "With spin–orbit coupling a gap in r²SCAN+rVV10 is usually too narrow, so it needn't be nearer the real one than the gap without."], "caution": "Some of these results are doubtful; see the notes after them.", "structure": {"cell": {"a": 5.821, "c": 11.62}, "sites": [["Hg", "2a", 0, 0, 0], ["Hg", "2c", 0, 0.5, 0.25], ["Sn", "2b", 0, 0, 0.5], ["Se", "8g", 0.2069, 0.2734, 0.637]], "relaxed_in": "r²SCAN+rVV10", "starting_structure": "a measured one from the Crystallography Open Database"}, "values": {"electron_frohlich_coupling": null, "electron_polaron_binding_meV": null, "electron_polaron_mass_m_e": null, "hole_frohlich_coupling": null, "hole_polaron_binding_meV": null, "hole_polaron_mass_m_e": null, "mean_longitudinal_polar_phonon_meV": null}, "ground_state": {"method": "r²SCAN+rVV10", "program": "dft", "energy_above_hull_meV_per_atom": 12, "magnetic_order": "none"}, "notes_on_the_results": {"notes": ["A polar vibration is so soft that the coupling depends on small errors in the forces. The lowest polar one lies at 34 cm⁻¹, and its kinetic energy is 80% Hg and 19% Se. Adding (2.5 meV)² to the square of each vibration's energy changes the coupling by more than our limit of 8%.", "ε∞ is 9.52 and ε₀ is 17.2, and 1/ε∞ − 1/ε₀, as a mean over directions, is 0.0466. The longitudinal polar modes that screen most lie between 7 and 30 meV. One mean stands for them only roughly. Of all this, only ε∞ counts as a value.", "Electrons, at Γ: the conductivity mass is 0.073, and α uses ⟨√m⟩² = 0.073. Summed over the polar modes, α is 0.39, and with a mean phonon of 15 meV the length √(ħ/2mω) is 58.2 Å. The polaron is bound by 6.1 meV, and its mass is 0.078. None of these numbers for the electrons counts as a value, since they rest on that soft vibration.", "Holes, at Γ: the conductivity mass is 0.46, and α uses ⟨√m⟩² = 0.46, over 2 bands. Summed over the polar modes, α is 0.97, and with a mean phonon of 15 meV the length √(ħ/2mω) is 23.3 Å. The polaron is bound by 15.2 meV, and its mass is 0.57. With the band's anisotropy, the coupling is taken to add to the polaron's mass as α = 1.14 would in a round band. By direction and band, the masses run from about 0.065 to 2.9 or more, so one mass stands for them only roughly. None of these numbers for the holes counts as a value, since they rest on that soft vibration.", "With so narrow a calculated gap, ε∞ and a light band's mass can be far off, and the polarons' values with them."]}, "run_times": {"this_property": ["r²SCAN+rVV10 finite-difference Γ-point phonons with their ground state (7 atoms, 200 k-points): 1.8 min on 16 vCPUs (AMD EPYC).", "r²SCAN DFPT permittivity and Born charges with their ground state (7 atoms, 200 k-points, further k-points of its own for the field's response): 90 s on 16 vCPUs (AMD EPYC).", "r²SCAN+rVV10 single point with band energies (7 atoms, 128 k-points, bands at 49 k-points): 21 s on 4 vCPUs (AMD EPYC).", "Together these used 54 vCPU-minutes."]}}